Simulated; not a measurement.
{"formula": "La2Au2Zn3", "space_group": "C2/m", "property": "optical response and colour of a metal", "method": {"name": "r²SCAN", "program": "dft", "known_error": "In our tests on 21 metals, its reflectance near 633 nm missed the measured one by 4 percentage points in the median, but by 19 to 28 in copper, TiN and AuAl₂, and in an earlier test by 38 in VN."}, "notes": ["The spectrum is that of independent particles, without local fields or spin–orbit coupling. The free electrons' damping isn't calculated, but taken as 0.1 eV. The transitions between bands are smeared by 0.1 eV, and their lifetimes, which would smooth peaks and dips, are left out.", "A reflectance is a flat surface's at normal incidence, and the colour is that of its mirror reflection in daylight. They and ε are means over polarisations. The film is free-standing and has that mean ε, and the sunlight is AM1.5G. The sphere is far smaller than the wavelength, and a value for a range is a mean over photon energy.", "r²SCAN puts the filled d bands of Au too high, so any transitions from them begin too low, in a true metal by some tenths of an eV. r²SCAN misplaces the f levels of La, so the transitions from or to them are unreliable.", "The lowest plasmon is taken as the first energy at which ε₁ rises through zero with an ε₂ under 2, or under 5 if that zero is sharp. The strongest peak of energy loss can lie far higher. Over 8 eV ε₁ often grazes zero, so the plasmon can be many eV wide, and another zero could have counted. Its energy hasn't been tested against measurement."], "structure": {"cell": {"a": 10.181, "b": 4.745, "c": 6.634, "beta": 107.3}, "sites": [["La", "4i", 0.3575, 0, 0.2255], ["Au", "4i", 0.3341, 0, 0.7363], ["Zn", "2a", 0, 0, 0], ["Zn", "4i", 0.0931, 0, 0.4068]], "relaxed_in": "r²SCAN", "starting_structure": "a calculated one from the Alexandria database"}, "values": {"unscreened_plasma_energy_of_free_electrons_eV": 3.82, "least_unscreened_plasma_energy_over_polarisations_eV": 3.39, "polarisation_of_plasmon_and_onset": "in the direction in which the crystal conducts best", "lowest_plasmon_eV": 11.97, "interband_onset_eV": null, "reflectance_percent": {"450 nm": 50, "550 nm": 61, "633 nm": 65, "650 nm": 66}, "permittivity_at_633_nm": {"ε1": -10, "ε2": 15}, "interband_ε2": {"0.5 eV": 85, "0.75 eV": 63, "1 eV": 50, "1.25 eV": 36, "1.5 eV": 25, "2 eV": 14, "3 eV": 8.9, "5 eV": 6.9}, "plasmonic_quality_−ε1/ε2_at_633_nm": 0.68, "colour_CIELAB": {"L*": 82, "a*": 1, "b*": 9, "C*": 9}, "sunlight_absorbed_by_an_opaque_piece_percent": 35, "daylight_through_a_10_nm_film_percent": 32, "width_of_hyperbolic_range_eV": 0.0, "absorption_of_a_small_sphere_in_water_um2_per_um3": {"400 to 700 nm": 23, "700 to 1350 nm": 4.2}, "mean_interband_ε2_from_800_to_2500_nm": 49}, "ground_state": {"method": "r²SCAN", "program": "dft", "energy_above_hull_meV_per_atom": 50, "magnetic_order": "none"}, "notes_on_the_results": {"notes": ["The free electrons' plasma energy is 3.82 eV (4.1 along b, 3.9 perpendicular to the ab plane and 3.4 along a). The plasmon is given for light polarised in the direction in which the crystal conducts best. That polarisation's ε₁ first rises through zero at 3.84 eV, but with an ε₂ of 7.2 that is too damped to count as a plasmon. The lowest zero that is sharp, or has little loss, is the plasmon at 11.97 eV.", "For light polarised in the direction in which the crystal conducts best, the ε₂ of the transitions between bands is already over 1 at 0.3 eV, the lowest energy that is looked at, so no onset is given. A clear window, in which it stays under 1 just above the plasmon, is looked for only where the plasmon lies under 5 eV.", "At 633 nm, by axis, ε is −14 + 15i at 52° from c, −11 + 17i along b and −6.2 + 13i at 35° from a. Depending on the polarisation, the reflectance runs from 58 to 71%, a contrast of 13 points.", "The absorption of a small sphere of it in water has no strong, clear peak between 0.5 and 5 eV, but rises to 66 μm² per μm³ by 5 eV. The sphere's plasmon needs ε₁ near −3.5 and a small ε₂.", "From 4.48 eV to 5.27 eV, ε₁ is negative for one polarisation and positive for another, and that is the widest of several such stretches. But to count as hyperbolic it has to be larger in size than ε₂ in both, and no such range is 0.05 eV wide. Within that stretch it comes nearest at 4.92 eV, where ε is −1.6 + 7.2i along b and 1.2 + 6.7i at 36° from a."]}, "run_times": {"this_property": ["r²SCAN single point with independent-particle optics (7 atoms, 450 k-points, 118 bands, k·p interpolation between the k-points): 1.8 min on 4 vCPUs (AMD EPYC)."]}}